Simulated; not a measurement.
{"property": "hyperfine couplings of a paramagnetic defect, as ESR and ENDOR would see them", "host": "zinc-blende GaAs", "formula": "GaAs", "defect": "Ga on a site of As next to an interstitial H", "symbol": "Ga_As–H_i", "charge": 0, "spin_S": "1/2", "method": "Every coupling is calculated by DFT, and not measured, in the plane-wave PAW program VASP 6.6.1 (a patched build), with the tensors as in Szász, Hornos, Marsman and Gali (Phys. Rev. B 88, 075202). Each is under its method's name: the screened hybrid HSE06; DD-PBE0, an unscreened hybrid with a share of 1/ε∞ = 0.086 of exact exchange (with ε∞ from r²SCAN in our DFT code); the meta-GGA r²SCAN; or the GGA PBEsol. With less exact exchange a trapped carrier tends to spread further. The cell has 216 sites, on r²SCAN's lattice from our DFT code, with one mean-value k-point, a cutoff of 400 eV and the PAW files As_GW, Ga_GW and H. The starting structure and the spin came from an earlier search over sites, shapes and spins, in r²SCAN and HSE06 in our DFT code. HSE06 relaxed it at that spin, aiming at forces under 0.05 eV/Å. Each method was then made self-consistent at that one structure and spin, from HSE06's orbitals. To show the one k-point's error, which is probably smaller in the hybrids, PBEsol was also run on a 2×2×2 Monkhorst–Pack mesh. It leaves out the frozen core's polarisation at As and Ga. No quadrupole coupling is given for Ga, as the field gradient there depends too much on the PAW file or on spin–orbit coupling. The calculation is scalar-relativistic, with no spin–orbit coupling, and so has no g shift and no orbital term. It has no vibrations either. Nuclear spins, moments and abundances are from EasySpin's table, after Stone (IAEA INDC(NDS)-0658 and 0650).", "lab_check": "For nuclei other than transition-metal guests' own, the method passed its check against 73 measured couplings of 45 centres: HSE06's median error in a coupling's size was 7%, with 65 within 30%. DD-PBE0's was 7%, r²SCAN's 10% and PBEsol's 19%. HSE06's median error in 16 measured quadrupole couplings' sizes was 8%, and 58 of 71 centres had the point group of their source's model. Signs weren't checked, and many of the measured values were read from abstracts or from others' tables. Another 8 measured centres have no finished calculation.", "known_error": "In tests in HSE06 on a few centres, the largest coupling of the atom with the most spin changed by up to 7% in a cell twice as large (5 centres, in SiC, AlN, Si₃N₄ and HfO₂), by up to 3% with a higher cutoff and finer grids (9 centres), and by under 1% when relaxed further (10). In the first two of those tests, weaker couplings changed by up to 11% and 6%. All of those were at the Γ point. For five more centres in smaller cells of InGaZnO₄, In₂O₃ and ZnO, three of them at a mean-value point, the higher cutoff and finer grids changed none by over 4%. In narrower gaps the spin reaches further, and the errors are larger: for Se⁺ in Si, in PBEsol, 512 sites on a mesh changed the nearest Si's coupling by about 20%, and a weaker one by over a factor of two. Each PAW file was tested on a few small radicals or free ions, against all-electron X2C in PySCF in the same functional, with the coupling's operator by our own code. Each isotope below has VASP's error in a for the worst test with s-like spin, and for the worst with pure p or d spin, whose a comes from polarisation alone, where there was such a test. Those errors are percentages of the all-electron HSE06 value, and a positive one lies on the side away from zero. With p or d spin, much of r²SCAN's and PBEsol's difference from HSE06 in a is this error in the core's treatment, so b and the atoms' spins compare the functionals more fairly. The field gradients weren't tested in that way. Quadrupole couplings of B, Zn, Ga, Ge and In may be somewhat off. Searching 61 defects again, with three times the random moves, found a lower state at 7 of their 183 stable charges (4%).", "definitions": "Couplings are for H = S·A·I, with the state's whole spin S, and include the sign of the isotope's magnetic moment. The isotropic part a is the contact term. The axial part b is half of the dipolar principal value of largest size, so an axial tensor has a + 2b along its axis and a − b across it. At g = 2, 28.0 MHz splits a line by 1 mT. Vzz is the electric field gradient's principal value of largest size, and η is |Vxx − Vyy|/|Vzz|. In the methods other than HSE06, b and Vzz are from the principal values whose axes lie nearest to HSE06's. An atom's spin is the net spin, in electrons, of all the space that is nearer to it than to any other atom, so a vacancy's is shared among its neighbours. The parts by angular momentum are those within its PAW sphere, which misses much of a diffuse orbital and can take in some of a neighbour's. Places are in Å from the defect's middle. They and the axes are in the Cartesian frame of the primitive cell below. A small v is a vacancy.", "notes": ["In PBEsol on the mesh a level is partly filled, or a filled one lies above an empty one, so there the state isn't a gapped ground state at this spin."], "structure_in_HSE06": {"in_words": "One Ga lies 0.31 Å from a 4-fold site of As, with 1 H at 1.69 Å and 4 Ga at 2.37 to 3.05 Å. One H lies between the sites, with 2 Ga at 1.66 to 1.69 Å. Those two atoms are 1.69 Å apart.", "atoms_as_element_x_y_z_spin": ["Ga -0.29 -0.27 0.74 0.22", "H 0.29 0.27 -0.74 0.05", "Ga 1.41 1.43 -1.14 0.01", "Ga 1.30 -1.61 1.89 0.02", "Ga -1.66 1.32 1.88 0.02", "Ga -1.68 -1.62 -0.95 0.21", "As 2.76 -0.14 -2.41 0.00", "As -0.17 2.78 -2.40 0.00"]}, "spin_on_all_atoms_by_element": {"HSE06": {"As": 0.37, "Ga": 0.58, "H": 0.05}, "DD-PBE0": {"As": 0.42, "Ga": 0.54, "H": 0.04}, "r²SCAN": {"As": 0.41, "Ga": 0.55, "H": 0.04}, "PBEsol": {"As": 0.47, "Ga": 0.49, "H": 0.04}, "PBEsol on the mesh": {"As": 0.45, "Ga": 0.51, "H": 0.04}}, "isotopes": {"⁶⁹Ga": {"I": "3/2", "γ/2π_MHz/T": 10.248, "Q_barn": 0.171, "natural_abundance_percent": 60.108, "tests_on_radicals": {"with s-like spin": {"all_electron_a_in_HSE06_MHz": 1783, "VASP's_error_percent": {"HSE06": 1, "r²SCAN": -4, "PBEsol": 1}}, "with pure p spin": {"all_electron_a_in_HSE06_MHz": -310, "VASP's_error_percent": {"HSE06": 6, "r²SCAN": 39, "PBEsol": 2}}, "VASP's_error_in_b_in_HSE06_percent": 3}}, "¹H": {"I": "1/2", "γ/2π_MHz/T": 42.577, "natural_abundance_percent": 99.9885, "tests_on_radicals": {"with s-like spin": {"all_electron_a_in_HSE06_MHz": 1440, "VASP's_error_percent": {"HSE06": 0, "r²SCAN": 1, "PBEsol": 0}}}}, "⁷⁵As": {"I": "3/2", "γ/2π_MHz/T": 7.315, "Q_barn": 0.314, "natural_abundance_percent": 100.0, "tests_on_radicals": {"with s-like spin": {"all_electron_a_in_HSE06_MHz": 1127, "VASP's_error_percent": {"HSE06": 2, "r²SCAN": -3, "PBEsol": 3}}, "with pure p spin": {"all_electron_a_in_HSE06_MHz": -25.0, "VASP's_error_percent": {"HSE06": 43, "r²SCAN": 218, "PBEsol": -30}}, "VASP's_error_in_b_in_HSE06_percent": 1}}}, "about_the_shells": "No symmetry was imposed on the runs. The approximate point group has those of the crystal's operations that keep the nearby atoms within 0.07 Å (0.2 Å in a flexible network, if its bonds match), and the main spins and their couplings within 15%, in HSE06 or on a mesh if one was run. Spins and tensors are averaged over it, since the supercell and its k-point often have less symmetry than the defect. Where they split like nuclei by more than that, the group found is too low. A shell is the nuclei of one element that lie about as far from the defect's middle and whose principal values match within about 5% of the largest, by symmetry or by chance. Its values are their mean, and its place, neighbours and axis are those of one of them. Only the defect's own atoms, those with the most spin and the most strongly coupled are given, and none that lies nearly as close to the defect's image in the next cell. The values are for one frozen structure, whose spin can be gathered on fewer atoms than ESR finds. A real centre that hops or tunnels between like distortions shows their average, and one on another of the host's sites may differ.", "approximate_point_group": "Cs", "shells": [{"nucleus": "⁶⁹Ga", "count": 1, "role": "the defect's own and the one with the most spin in HSE06", "place_Å": "-0.29 -0.27 0.74", "neighbours": "1 H at 1.69 Å and 3 Ga at 2.37 to 2.57 Å", "spin_on_each_atom": {"HSE06": 0.221, "DD-PBE0": 0.194, "r²SCAN": 0.205, "PBEsol": 0.165, "PBEsol on the mesh": 0.17}, "spin_in_its_sphere_in_HSE06": {"s": 0.001, "p": 0.2, "d": 0.011}, "isotropic_a_MHz": {"DD-PBE0": -41.5, "PBEsol": -11.4, "PBEsol on the mesh": -10.3}, "axial_b_MHz": {"HSE06": 78.2, "DD-PBE0": 68.1, "r²SCAN": 74.9, "PBEsol": 56.8, "PBEsol on the mesh": 56.2}, "principal_values_in_HSE06_MHz": [-142, -136, 95.9], "axis_of_b_in_HSE06": "0.55 0.55 0.62"}, {"nucleus": "¹H", "count": 1, "role": "the defect's own", "place_Å": "0.29 0.27 -0.74", "from_the_nearest_atom_with_the_most_spin_Å": 1.69, "neighbours": "2 Ga at 1.66 to 1.69 Å", "spin_on_each_atom": {"HSE06": 0.047, "DD-PBE0": 0.042, "r²SCAN": 0.042, "PBEsol": 0.037, "PBEsol on the mesh": 0.038}, "spin_in_its_sphere_in_HSE06": {"s": -0.002, "p": 0.001}, "isotropic_a_MHz": {"HSE06": -8.57, "DD-PBE0": -6.34, "r²SCAN": -6.57, "PBEsol": -3.82, "PBEsol on the mesh": -4.63}, "axial_b_MHz": {"HSE06": 3.91, "DD-PBE0": 3.33, "r²SCAN": 3.55, "PBEsol": 2.78, "PBEsol on the mesh": 2.78}, "principal_values_in_HSE06_MHz": [-14.6, -10.4, -0.75], "axis_of_b_in_HSE06": "0.71 0.71 -0.07"}, {"nucleus": "⁶⁹Ga", "count": 1, "place_Å": "-1.68 -1.62 -0.95", "from_the_nearest_atom_with_the_most_spin_Å": 2.57, "neighbours": "3 As at 2.43 to 2.45 Å, 1 Ga at 2.57 Å and 1 H at 2.74 Å", "spin_on_each_atom": {"HSE06": 0.211, "DD-PBE0": 0.181, "r²SCAN": 0.191, "PBEsol": 0.151, "PBEsol on the mesh": 0.152}, "spin_in_its_sphere_in_HSE06": {"s": 0.024, "p": 0.164, "d": 0.014}, "isotropic_a_MHz": {"HSE06": 317, "DD-PBE0": 278, "r²SCAN": 263, "PBEsol": 254, "PBEsol on the mesh": 254}, "axial_b_MHz": {"HSE06": 69.4, "DD-PBE0": 58.9, "r²SCAN": 65.1, "PBEsol": 48.1, "PBEsol on the mesh": 48.0}, "principal_values_in_HSE06_MHz": [456, 249, 247], "axis_of_b_in_HSE06": "0.58 0.58 0.58"}, {"nucleus": "⁷⁵As", "count": 1, "place_Å": "-3.03 -3.00 0.54", "from_the_nearest_atom_with_the_most_spin_Å": 3.87, "neighbours": "4 Ga at 2.43 to 2.46 Å", "spin_on_each_atom": {"HSE06": 0.062, "DD-PBE0": 0.059, "r²SCAN": 0.06, "PBEsol": 0.055, "PBEsol on the mesh": 0.051}, "spin_in_its_sphere_in_HSE06": {"s": 0.002, "p": 0.033, "d": 0.001}, "isotropic_a_MHz": {"HSE06": 40.5, "DD-PBE0": 33.0, "r²SCAN": 47.8, "PBEsol": 31.6, "PBEsol on the mesh": 33.9}, "axial_b_MHz": {"HSE06": 23.4, "DD-PBE0": 22.3, "r²SCAN": 23.2, "PBEsol": 20.4, "PBEsol on the mesh": 18.6}, "principal_values_in_HSE06_MHz": [87.3, 18.7, 15.3], "axis_of_b_in_HSE06": "0.70 0.70 -0.15", "quadrupole_coupling_eQVzz/h_MHz": {"HSE06": 17.3, "DD-PBE0": 16.4, "r²SCAN": 16.0, "PBEsol": 15.5, "PBEsol on the mesh": 17.0}, "η_in_HSE06": 0.04}, {"nucleus": "⁷⁵As", "count": 2, "caution": "Some of these results are doubtful; see the notes after them.", "place_Å": "2.68 -0.17 3.35", "from_the_nearest_atom_with_the_most_spin_Å": 3.95, "neighbours": "4 Ga at 2.44 to 2.47 Å", "spin_on_each_atom": {"HSE06": 0.036, "DD-PBE0": 0.037, "r²SCAN": 0.038, "PBEsol": 0.036, "PBEsol on the mesh": 0.036}, "spin_in_its_sphere_in_HSE06": {"s": 0.002, "p": 0.02}, "isotropic_a_MHz": {"HSE06": 31.9, "DD-PBE0": 25.6, "r²SCAN": 35.0, "PBEsol": 23.9, "PBEsol on the mesh": 26.1}, "axial_b_MHz": {"HSE06": 13.6, "DD-PBE0": 13.9, "r²SCAN": 14.5, "PBEsol": 13.5, "PBEsol on the mesh": 12.9}, "principal_values_in_HSE06_MHz": [59.2, 18.6, 18.0], "axis_of_b_in_HSE06": "0.66 0.44 0.61", "quadrupole_coupling_eQVzz/h_MHz": {"HSE06": -7.34, "DD-PBE0": -7.05, "r²SCAN": -7.19, "PBEsol": -7.03, "PBEsol on the mesh": -4.45}, "η_in_HSE06": 0.43, "notes_on_the_results": {"caution": ["Between the one k-point and the mesh, PBEsol differs by over a third in this shell's quadrupole coupling, so every method is rough there."]}}, {"nucleus": "⁷⁵As", "count": 2, "place_Å": "-3.00 -0.11 -2.34", "from_the_nearest_atom_with_the_most_spin_Å": 4.11, "neighbours": "4 Ga at 2.44 to 2.46 Å", "spin_on_each_atom": {"HSE06": 0.039, "DD-PBE0": 0.039, "r²SCAN": 0.038, "PBEsol": 0.037, "PBEsol on the mesh": 0.037}, "spin_in_its_sphere_in_HSE06": {"s": 0.002, "p": 0.019, "d": 0.001}, "isotropic_a_MHz": {"HSE06": 24.8, "DD-PBE0": 21.1, "r²SCAN": 30.9, "PBEsol": 21.1, "PBEsol on the mesh": 21.6}, "axial_b_MHz": {"HSE06": 14.8, "DD-PBE0": 14.6, "r²SCAN": 14.9, "PBEsol": 13.7, "PBEsol on the mesh": 13.3}, "principal_values_in_HSE06_MHz": [54.5, 11.5, 8.46], "axis_of_b_in_HSE06": "0.71 -0.07 0.70", "quadrupole_coupling_eQVzz/h_MHz": {"HSE06": 12.4, "DD-PBE0": 11.9, "r²SCAN": 11.5, "PBEsol": 11.3, "PBEsol on the mesh": 12.9}, "η_in_HSE06": 0.2}, {"nucleus": "⁶⁹Ga", "count": 1, "place_Å": "-4.43 -4.40 -0.92", "from_the_nearest_atom_with_the_most_spin_Å": 6.08, "neighbours": "4 As at 2.45 to 2.46 Å", "spin_on_each_atom": {"HSE06": 0.022, "DD-PBE0": 0.022, "r²SCAN": 0.022, "PBEsol": 0.021, "PBEsol on the mesh": 0.021}, "spin_in_its_sphere_in_HSE06": {"s": 0.003, "p": 0.016, "d": 0.004}, "isotropic_a_MHz": {"HSE06": 34.3, "DD-PBE0": 31.9, "r²SCAN": 34.3, "PBEsol": 32.2, "PBEsol on the mesh": 40.8}, "axial_b_MHz": {"HSE06": 7.43, "DD-PBE0": 7.16, "r²SCAN": 7.62, "PBEsol": 6.57, "PBEsol on the mesh": 6.3}, "principal_values_in_HSE06_MHz": [49.1, 27.3, 26.3], "axis_of_b_in_HSE06": "0.56 0.56 0.60"}, {"nucleus": "⁶⁹Ga", "count": 2, "place_Å": "-1.57 -4.38 -3.75", "from_the_nearest_atom_with_the_most_spin_Å": 6.22, "neighbours": "4 As at 2.45 to 2.47 Å", "spin_on_each_atom": {"HSE06": 0.017, "DD-PBE0": 0.017, "r²SCAN": 0.017, "PBEsol": 0.017, "PBEsol on the mesh": 0.017}, "spin_in_its_sphere_in_HSE06": {"s": 0.002, "p": 0.012, "d": 0.003}, "isotropic_a_MHz": {"HSE06": 31.3, "DD-PBE0": 29.2, "r²SCAN": 30.7, "PBEsol": 29.3, "PBEsol on the mesh": 33.8}, "axial_b_MHz": {"HSE06": 5.68, "DD-PBE0": 5.55, "r²SCAN": 5.91, "PBEsol": 5.16, "PBEsol on the mesh": 4.99}, "principal_values_in_HSE06_MHz": [42.6, 25.9, 25.3], "axis_of_b_in_HSE06": "0.63 0.56 0.53"}], "agreement_between_methods": {"about": "Each is against HSE06. The overlap is 1 − Σ|s − s′|/Σ(|s| + |s′|) over all atoms, and is 1 where their spins are the same. The counts and the mean are over the shells above that have a principal value of 5 MHz or more in HSE06, and the mean is of the changes' sizes, in the principal value whose axis lies nearest to that of HSE06's largest.", "DD-PBE0": {"overlap_of_the_atoms'_spins": 0.93, "shells_with_the_same_sign_of_a": "8 of 8", "same_strongest_shell": true, "mean_change_in_the_largest_principal_value_percent": 12}, "r²SCAN": {"overlap_of_the_atoms'_spins": 0.95, "shells_with_the_same_sign_of_a": "8 of 8", "same_strongest_shell": true, "mean_change_in_the_largest_principal_value_percent": 9}, "PBEsol": {"overlap_of_the_atoms'_spins": 0.86, "shells_with_the_same_sign_of_a": "8 of 8", "same_strongest_shell": true, "mean_change_in_the_largest_principal_value_percent": 22}}, "host_crystal": {"space_group": "F-43m", "primitive_cell_Å": ["2.8340 -2.8341 0.0000", "-2.8340 0.0000 -2.8340", "2.8340 2.8341 0.0000"], "supercell_matrix": [[3, 6, 3], [3, 0, 3], [3, 0, -3]], "nearest_image_Å": 17}, "run_times": ["a rough start in PBEsol or PBEsol+U, an HSE06 relaxation, and the couplings in HSE06 and then in the three other methods, and in PBEsol on a mesh, in VASP (217 atoms): 9,473 s on 32 vCPUs (Intel Xeon)."]}